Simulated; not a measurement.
{"formula": "CsNbMoO6", "space_group": "P3", "property": "band gap", "method": {"name": "HSE06, without phonons or spin–orbit coupling, but for the values that name the coupling", "program": "dft"}, "notes": ["HSE06's band edges were sought on its k-mesh, at points where the ground state's bands lie at or near their edges, and where its own levels pointed to a narrower gap. So a place that symmetry doesn't fix is usually taken from those bands, and is only rough.", "Coordinates of k are in the reciprocal axes of the conventional cell."], "caution": "The crystal's structure or ground state is in some doubt; see the notes after the results.", "values": {"band_gap_eV": 4.49, "gap_type": "indirect", "valence_top_at": "Γ", "conduction_bottom_at": "near k = (0.33, 0.33, 0.14)", "least_direct_gap_eV": 4.65, "least_direct_gap_at": "near k = (0.33, 0.33, 0.22)", "band_gap_with_spin_orbit_eV": 4.46}, "structure": {"cell": {"a": 5.306, "c": 6.622}, "sites": [["Cs", "1a", 0, 0, 0], ["Nb", "1b", "1/3", "2/3", 0.4523], ["Mo", "1c", "2/3", "1/3", 0.5344], ["O", "3d", 0.4083, 0.0041, 0.6645], ["O", "3d", 0.414, 0.3986, 0.3273]], "relaxed_in": "r²SCAN", "starting_structure": "a calculated one from the Alexandria database"}, "ground_state": {"method": "r²SCAN", "program": "dft", "energy_above_hull_meV_per_atom": 74, "band_gap_eV": 3.47, "magnetic_order": "none"}, "notes_on_the_results": {"notes": ["The gap with spin–orbit coupling is HSE06's, less the 0.03 eV that the coupling takes from the gap in r²SCAN on this structure.", "The remaining notes are on the crystal's structure and ground state.", "The crystal lies 74 meV per atom above another structure of this formula, one from our own calculations in space group Cc."], "on_the_method": {"known_error": "In our tests on 35 oxides of early transition metals to which it gave over 4 eV, HSE06's gap was always wider than the measured one, mostly an edge of absorption, by 1.0 eV on average."}}, "run_times": {"this_property": ["HSE06 single point with band energies (9 atoms, 36 k-points, bands at 6 k-points): 31 s on 16 vCPUs (Intel Xeon).", "r²SCAN+SOC single point with band energies (9 atoms, 72 k-points, with a search for the band edges over many further k-points): 33 s on 16 vCPUs (Intel Xeon).", "Together these used 17 vCPU-minutes.", "Of these, the runs added for a study of the band edges with spin–orbit coupling (methods run: r²SCAN+SOC) used 8.8 vCPU-minutes.", "A calculation may also rest on runs that weren't added for it."]}}